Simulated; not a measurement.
{"formula": "Cr5GeB2", "space_group": "I4/mcm", "property": "electric field gradients and quadrupole couplings", "method": {"name": "r²SCAN", "program": "dft", "known_error": "In our tests on 74 crystals, none a known magnet or with a U, 83 quadrupole couplings lay typically 10% from the measured ones, but small ones can be far off, and in four salts with nearly degenerate d orbitals Fe's Mössbauer splittings were mostly 1.6 to 3 times too large."}, "notes": ["The gradients are for atoms at rest. Vzz is the tensor's principal value of largest size. A coupling is the size of eQVzz/h, for the isotope's tabulated quadrupole moment Q (Stone, IAEA, INDC(NDS)-0833, 2021). A site's number counts its element's sites in the structure's order.", "The gradients are those of the magnetic state, whose order, uneven filling of the orbitals or slight distortion can give a site a gradient or an asymmetry that the structure's symmetry forbids. Where it makes a site's atoms differ, the largest is given. An NQR line leaves out the hyperfine field of that order, which would split it.", "The remaining notes are on the crystal's structure and ground state.", "r²SCAN puts the magnetic metals Cr, Fe and Co too low in energy beside many of their compounds, so one that has been made can seem unstable, most of all where that element is among its competing phases.", "r²SCAN can give a metal moments that are too large, or that the real one lacks, and can choose the wrong order."], "caution": "Some of these results are doubtful; see the notes after them.", "structure": {"cell": {"a": 5.741, "c": 10.626}, "sites": [["Cr", "4c", 0, 0, 0], ["Cr", "16l", 0.1686, 0.6686, 0.1324], ["Ge", "4a", 0, 0, 0.25], ["B", "8h", 0.3821, 0.8821, 0]], "relaxed_in": "r²SCAN", "starting_structure": "a calculated one, made by putting other elements into a structure from the Materials Project or the Crystallography Open Database and relaxing it with the learned potential PET-OMat"}, "values": {"sites": {"Cr1": {"Vzz_1e21_V_per_m2": 3.08, "asymmetry": 0.0, "isotope": "53Cr", "quadrupole_coupling_size_MHz": 11.2, "highest_NQR_line_MHz": 5.59}, "Cr2": {"Vzz_1e21_V_per_m2": 1.5, "asymmetry": 0.11, "isotope": "53Cr", "quadrupole_coupling_size_MHz": 5.46, "highest_NQR_line_MHz": 2.73}, "Ge": {"Vzz_1e21_V_per_m2": 3.74, "asymmetry": 0.0, "isotope": "73Ge", "quadrupole_coupling_size_MHz": 17.7, "highest_NQR_line_MHz": 2.96}, "B": {"Vzz_1e21_V_per_m2": 0.5, "asymmetry": 0.48, "Vzz_axis": "at right angles to c (towards a neighbouring B)", "isotope": "11B", "quadrupole_coupling_size_MHz": 0.494, "highest_NQR_line_MHz": 0.256}}}, "ground_state": {"method": "r²SCAN", "program": "dft", "energy_above_hull_meV_per_atom": 39, "magnetic_order": "antiferromagnetic"}, "notes_on_the_results": {"notes": ["By Löwdin's projections, B's p orbital along the axis of Vzz holds 0.84 electrons, and the two across it 0.96 each on average. These counts move charge from anions to cations, so they compare only between sites with like neighbours, and to about 0.03 electron. In our tests an imbalance of under 0.2 electron followed the gradient poorly.", "At Cr1, Cr2 and Ge, a coarser mesh of k-points may change the gradient by up to a quarter, or by 0.04 × 10²¹ V/m² where it is small."]}, "run_times": {"this_property": ["r²SCAN single point with electric field gradients, 2 runs (32 atoms, spin-polarised): 55 s (150 k-points) and 75 s (294 k-points) on 16 vCPUs (AMD EPYC).", "r²SCAN single point (32 atoms, 294 k-points, spin-polarised): 1.7 min on 16 vCPUs (AMD EPYC).", "Together these used 62 vCPU-minutes."]}}